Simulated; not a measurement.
{"material": "Fd-3m ZrMo₂(111) on Pmmn TaNi₃(010)", "family": "joints between two conductors", "design": {"substrate": "TaNi3", "film": "ZrMo2", "fit": 1}, "method": "One abrupt interface between two stoichiometric slabs in vacuum, at 0 K, with the film strained to the substrate. Indices are on the axes of each space group's standard setting. Each crystal was relaxed beforehand in r²SCAN+rVV10 in VASP. The learned potential PET-MAD ranked its faces and endings, and with D3 chose the arrangement, and but for magnetic metals and some other magnets set the film's thinning and inner displacements and each slab's far face, which DFT holds as they are. r²SCAN+rVV10 in our DFT code (PAW, 480 eV, dipole correction) relaxed up to 6 Å on each side of the interface, and the same atoms of each slab alone, for up to three pairs of endings. The values are those of the pair with the highest work of separation less the cost of its two cuts, which is the potential's less what the bare slabs gain in DFT.", "check_against_measurements": {"summary": "The works were compared with published values for 30 pairs. The 6 pairs of solid elements, whose values rest on estimated surface energies, were 0.27 J/m² off (root mean square), but the 24 of a metal on a carbide, nitride or boride, mostly measured as liquid drops and then raised by 28% (the median by which the solid metals' calculated surface energies exceed their liquids' measured surface tensions), were 1.3 J/m² too high on average, and their differences hardly beat predicting none (1.15 against 1.26 J/m²). The work functions of 41 faces, nearly all of elements, were 0.31 eV off, and 0.11 eV too low on average. Works between other compounds, and the distance, are unchecked. About a fifth of the library was added after this comparison: most of its magnets, ordered alloys and semimetals, every crystal of over 24 atoms, and those with Pr, Nd or a noble gas.", "properties": {"work of separation": {"bar": "missed, with an error in a change of 1.18 J/m², against a bar of 0.45 and 1.44 for predicting no change", "least_change_taken_as_resolved": "1.45 J/m²"}, "contact potential": {"bar": "missed, with an error in a change of 0.41 eV, against a bar of 0.30 and 0.82 for predicting no change", "least_change_taken_as_resolved": "0.45 eV"}}}, "warnings": ["Nothing tests how far the two crystals would react in time, or whether this interface could be grown. Other faces, endings or oxygen contents can give very different values."], "substrate": {"formula": "TaNi3", "space_group": "Pmmn", "lattice_lengths_A": [4.198, 5.043, 4.493], "face": "(010)", "cells_in_the_ending": 1, "outer_planes_before_relaxing": "Ni₂, TaNi at 1.3 Å, Ni₂ at 2.5 Å", "on_the_relaxed_bare_face": "each element's outermost atom lies at a depth of 0.0 Å for Ni and 1.2 Å for Ta", "bare_work_function_eV": 4.77}, "film": {"formula": "ZrMo2", "space_group": "Fd-3m", "lattice_lengths_A": [7.587, 7.587, 7.587], "face": "(111)", "cells_in_the_ending": 1, "outer_planes_before_relaxing": "Mo₃, Zr at 1.6 Å, Mo at 2.2 Å, Zr at 2.7 Å", "on_the_relaxed_bare_face": "each element's outermost atom lies at a depth of 0.0 Å for Mo and 1.5 Å for Zr", "note": "The lattice lengths are the unstrained crystal's, and the bare levels the strained film's.", "bare_work_function_eV": 4.69}, "fit": "3 cells of ZrMo₂(111) on 4 of TaNi₃(010), with [11-2] along [001], in 75.5 Å² and 134 atoms; the film is strained by +4.3% and −3.3% in the plane and −0.3% along its normal", "values": {"work_of_separation_J_per_m2": 5.38, "shortest_distance_across_A": 2.3, "contact_potential_eV": -0.08}, "standard_errors": {}, "definitions": {"work_of_separation_J_per_m2": "The energy to part the interface into two relaxed slabs, with the film still strained.", "shortest_distance_across_A": "The shortest distance between an atom of the substrate and one of the film.", "contact_potential_eV": "The film's work function less the substrate's, on the bare faces that join."}, "search": ["the learned potential PET-MAD, with D3's dispersion, relaxed 126 placings of 9 pairs of endings, and has a work of separation of 5.53 J/m² for this one", "TaNi₃ ends, before relaxing and in one cell of its face, in Ni₂, TaNi at 1.3 Å, Ni₂ at 2.5 Å", "ZrMo₂ ends, before relaxing and in one cell of its face, in Mo₃, Zr at 1.6 Å, Mo at 2.2 Å, Zr at 2.7 Å"], "other_endings": ["in the same DFT with TaNi₃ ending in Ni, TaNi at 1.3 Å, Ni₂ at 2.5 Å (the cut goes through a plane of Ni₂, and leaves it partly filled, with Ni), which ranks 0.27 J/m² behind: contact potential +0.24 eV and work of separation 5.35 J/m², with a bare work function of 4.45 eV for TaNi₃ and Mo–Ni nearest across (its joined cell's furthest atom, of Ni, moved 2.25 Å; less sure, for a rearranged joined cell and a rearranged bare slab)", "in the same DFT with ZrMo₂ ending in Zr, Mo at 0.5 Å, Zr at 1.1 Å, Mo₃ at 2.7 Å, which ranks 0.33 J/m² behind: contact potential −1.27 eV and work of separation 5.10 J/m², with a bare work function of 3.50 eV for ZrMo₂ and Zr–Ni nearest across (its joined cell's furthest atom, of Ni, moved 0.37 Å)"], "bonding": "shortest distance across 2.30 Å (Mo–Ni, the film's atom first); contacts within 1.17 times their covalent radii and 0.7 Å of both atoms' shortest: Mo–Ni 42.4 per nm² at 2.30–3.10 Å, Zr–Ni 1.3 per nm² at 2.69 Å, Mo–Ta 8.0 per nm² at 2.89–3.17 Å", "structure": {"cell_A": [[0.0, 8.986, 0.0], [-8.397, -4.493, 0.0], [0.0, 0.0, 38.4]], "symbols": "Ta Ni Ni Ni Ta Ni Ni Ni Ta Ni Ni Ni Ta Ni Ni Ni Ta Ni Ni Ni Ta Ni Ni Ni Ta Ni Ni Ni Ta Ni Ni Ni Ta Ni Ni Ni Ta Ni Ni Ni Ta Ni Ni Ni Ta Ni Ni Ni Ta Ni Ni Ni Ta Ni Ni Ni Ta Ni Ni Ni Ta Ni Ni Ni Ta Ni Ni Ni Ta Ni Ni Ni Ta Ni Ni Ni Ta Ni Ni Ni Zr Mo Zr Mo Mo Mo Zr Mo Zr Mo Mo Mo Zr Mo Zr Mo Mo Mo Zr Mo Zr Mo Mo Mo Zr Mo Zr Mo Mo Mo Zr Mo Zr Mo Mo Mo Zr Mo Zr Mo Mo Mo Zr Mo Zr Mo Mo Mo Zr Mo Zr Mo Mo Mo", "substrate_atoms": 80, "positions_from_the_learned_potential_A": [[-2.1, 3.85, 7.29], [-4.2, 0.77, 7.18], [-2.1, 1.55, 8.37], [-4.2, 2.94, 8.38], [-4.2, 0.68, 9.64], [-2.1, 3.68, 9.67], [-4.2, 2.96, 10.93], [-2.1, 1.54, 10.94], [-2.1, 3.82, 12.19], [-4.2, 0.81, 12.19], [-2.1, 1.55, 13.4], [-4.19, 2.97, 13.47], [-4.21, 0.68, 14.7], [-2.1, 3.7, 14.76], [-4.14, 2.95, 16.01], [-2.1, 1.52, 15.83], [-2.1, 3.87, 17.38], [-4.21, 0.78, 17.2], [-2.1, 1.49, 18.12], [-4.15, 2.79, 18.59], [-2.1, -0.64, 7.29], [-4.2, 5.26, 7.18], [-2.1, 6.04, 8.37], [-4.2, -1.55, 8.38], [-4.2, 5.17, 9.64], [-2.1, -0.81, 9.67], [-4.2, -1.53, 10.93], [-2.1, 6.03, 10.94], [-2.1, -0.68, 12.19], [-4.2, 5.31, 12.19], [-2.1, 6.01, 13.47], [-4.19, -1.55, 13.43], [-4.18, 5.17, 14.78], [-2.1, -0.83, 14.68], [-4.2, -1.55, 15.86], [-2.1, 6.01, 16.08], [-2.1, -0.72, 17.17], [-4.17, 5.27, 17.56], [-2.09, 6.43, 18.91], [-4.34, -1.43, 18.18], [-6.3, -0.64, 7.29], [-0.0, 0.77, 7.18], [-6.3, -2.94, 8.37], [-0.0, 2.94, 8.38], [-0.0, 0.68, 9.64], [-6.3, -0.81, 9.67], [-0.0, 2.96, 10.93], [-6.3, -2.95, 10.94], [-6.3, -0.68, 12.19], [0.0, 0.81, 12.19], [-6.28, -2.95, 13.44], [-0.01, 2.97, 13.47], [-8.39, -3.81, 14.7], [-6.32, -0.8, 14.68], [-0.05, 2.95, 16.01], [-6.29, -2.91, 15.97], [-6.39, -0.61, 17.14], [-8.37, -3.71, 17.2], [-6.44, -2.84, 18.45], [-0.04, 2.79, 18.59], [-6.3, 3.85, 7.29], [-0.0, 5.26, 7.18], [-6.3, 1.55, 8.37], [-0.0, 7.43, 8.38], [-0.0, 5.17, 9.64], [-6.3, 3.68, 9.67], [-0.0, 7.45, 10.93], [-6.3, 1.54, 10.94], [-6.3, 3.82, 12.19], [0.0, 5.31, 12.19], [-6.31, 1.54, 13.45], [-0.0, 7.44, 13.43], [-0.01, 5.17, 14.78], [-6.27, 3.69, 14.68], [-8.39, 2.94, 15.86], [-6.3, 1.58, 15.97], [-6.2, 3.89, 17.14], [-0.02, 5.28, 17.55], [-6.14, 1.66, 18.45], [-8.24, 3.07, 18.18], [-4.9, 2.35, 31.22], [-4.91, 5.36, 30.75], [-2.1, 3.79, 30.29], [-6.29, 1.51, 28.71], [-4.89, 3.75, 28.68], [-3.5, 1.51, 28.71], [-2.1, 3.73, 27.08], [-4.89, 2.22, 26.55], [-4.9, 5.21, 26.0], [-3.51, 2.96, 24.38], [-2.09, 5.23, 24.39], [-6.29, 2.96, 24.36], [-4.9, 5.2, 22.78], [-2.09, 3.78, 22.33], [-4.92, 2.19, 21.59], [-0.71, 4.55, 20.12], [-2.09, 2.37, 20.29], [-3.47, 4.55, 20.13], [-7.7, -2.14, 31.22], [-7.71, 0.86, 30.75], [-4.9, -0.71, 30.29], [-0.69, 1.51, 28.71], [-7.69, -0.75, 28.68], [-6.29, -2.99, 28.71], [-4.89, -0.76, 27.08], [-7.69, -2.28, 26.55], [-7.7, 0.72, 26.0], [-6.29, -1.53, 24.36], [-4.9, 0.72, 24.34], [-0.67, 2.96, 24.39], [-7.68, 0.71, 22.78], [-4.87, -0.75, 22.17], [-7.66, -2.3, 21.59], [-3.39, 0.08, 19.92], [-4.77, -2.41, 20.25], [-6.37, -0.26, 19.98], [-2.1, 6.85, 31.22], [-2.11, 0.86, 30.75], [-7.7, 3.79, 30.29], [-3.49, 6.0, 28.71], [-2.09, -0.75, 28.68], [-0.7, 6.0, 28.71], [-7.69, 3.73, 27.08], [-2.09, 6.71, 26.55], [-2.1, 0.72, 26.0], [-0.69, 7.49, 24.37], [-7.69, -3.78, 24.34], [-3.5, -1.5, 24.37], [-2.09, 0.75, 22.77], [-7.71, 3.75, 22.17], [-2.09, 6.8, 21.71], [-6.2, 4.23, 19.98], [-7.81, 2.09, 20.25], [-0.8, 0.09, 19.92]], "relaxed_positions_A": [[-2.1, 3.85, 7.29], [-4.2, 0.77, 7.18], [-2.1, 1.55, 8.37], [-4.2, 2.94, 8.38], [-4.2, 0.68, 9.64], [-2.1, 3.68, 9.67], [-4.2, 2.96, 10.93], [-2.1, 1.54, 10.94], [-2.1, 3.82, 12.19], [-4.2, 0.81, 12.19], [-2.1, 1.54, 13.41], [-4.18, 2.97, 13.47], [-4.21, 0.69, 14.71], [-2.1, 3.68, 14.76], [-4.13, 2.96, 16.04], [-2.1, 1.51, 15.86], [-2.09, 3.87, 17.4], [-4.21, 0.78, 17.21], [-2.1, 1.46, 18.15], [-4.17, 2.78, 18.61], [-2.1, -0.64, 7.29], [-4.2, 5.26, 7.18], [-2.1, 6.04, 8.37], [-4.2, -1.55, 8.38], [-4.2, 5.17, 9.64], [-2.1, -0.81, 9.67], [-4.2, -1.53, 10.93], [-2.1, 6.03, 10.94], [-2.1, -0.68, 12.19], [-4.2, 5.31, 12.19], [-2.1, 6.01, 13.48], [-4.19, -1.54, 13.43], [-4.18, 5.17, 14.78], [-2.1, -0.84, 14.69], [-4.21, -1.56, 15.87], [-2.1, 6.0, 16.06], [-2.1, -0.77, 17.2], [-4.14, 5.3, 17.57], [-2.09, 6.52, 19.09], [-4.38, -1.4, 18.22], [-6.3, -0.64, 7.29], [-0.0, 0.77, 7.18], [-6.3, -2.94, 8.37], [-0.0, 2.94, 8.38], [-0.0, 0.68, 9.64], [-6.3, -0.81, 9.67], [-0.0, 2.96, 10.93], [-6.3, -2.95, 10.94], [-6.3, -0.68, 12.19], [0.0, 0.81, 12.19], [-6.29, -2.95, 13.45], [-0.01, 2.97, 13.47], [-8.39, -3.81, 14.72], [-6.32, -0.78, 14.68], [-0.06, 2.96, 16.04], [-6.31, -2.89, 15.94], [-6.4, -0.57, 17.14], [-8.39, -3.71, 17.21], [-6.42, -2.84, 18.41], [-0.03, 2.75, 18.63], [-6.3, 3.85, 7.29], [-0.0, 5.26, 7.18], [-6.3, 1.55, 8.37], [-0.0, 7.43, 8.38], [-0.0, 5.17, 9.64], [-6.3, 3.68, 9.67], [-0.0, 7.45, 10.93], [-6.3, 1.54, 10.94], [-6.3, 3.82, 12.19], [0.0, 5.31, 12.19], [-6.31, 1.54, 13.45], [-0.01, 7.45, 13.43], [-0.02, 5.17, 14.78], [-6.28, 3.71, 14.68], [-8.39, 2.93, 15.88], [-6.28, 1.6, 15.94], [-6.19, 3.92, 17.13], [-0.05, 5.31, 17.57], [-6.16, 1.65, 18.43], [-8.22, 3.09, 18.23], [-4.91, 2.4, 31.31], [-4.92, 5.41, 30.84], [-2.1, 3.84, 30.38], [-6.3, 1.56, 28.8], [-4.9, 3.8, 28.77], [-3.5, 1.56, 28.81], [-2.1, 3.78, 27.17], [-4.9, 2.27, 26.64], [-4.9, 5.26, 26.1], [-3.53, 2.99, 24.47], [-2.1, 5.25, 24.49], [-6.31, 2.99, 24.44], [-4.91, 5.21, 22.84], [-2.1, 3.76, 22.41], [-4.91, 2.19, 21.63], [-0.74, 4.52, 20.14], [-2.1, 2.38, 20.26], [-3.45, 4.53, 20.15], [-7.7, -2.09, 31.31], [-7.71, 0.91, 30.84], [-4.9, -0.66, 30.38], [-0.7, 1.56, 28.8], [-7.7, -0.7, 28.77], [-6.3, -2.94, 28.81], [-4.9, -0.71, 27.17], [-7.7, -2.23, 26.64], [-7.7, 0.77, 26.1], [-6.29, -1.5, 24.43], [-4.91, 0.76, 24.44], [-0.67, 2.99, 24.47], [-7.69, 0.72, 22.84], [-4.87, -0.76, 22.23], [-7.68, -2.31, 21.63], [-3.4, 0.06, 19.97], [-4.82, -2.45, 20.27], [-6.35, -0.28, 20.02], [-2.11, 6.9, 31.31], [-2.12, 0.91, 30.84], [-7.7, 3.84, 30.38], [-3.5, 6.05, 28.8], [-2.1, -0.7, 28.77], [-0.7, 6.05, 28.81], [-7.7, 3.78, 27.17], [-2.1, 6.76, 26.64], [-2.1, 0.77, 26.1], [-0.7, 7.51, 24.45], [-7.69, -3.74, 24.44], [-3.5, -1.48, 24.45], [-2.1, 0.75, 22.81], [-7.73, 3.74, 22.23], [-2.1, 6.77, 21.77], [-6.28, 4.22, 20.0], [-7.78, 2.05, 20.27], [-0.8, 0.07, 19.97]], "largest_force_eV_per_A": 0.053}, "run_times": ["structure search with the learned potential PET-MAD and D3 (134 atoms): 544 s on 16 vCPUs (AMD EPYC).", "r²SCAN+rVV10 relaxation of a slab in our DFT code, 7 runs (54 to 134 atoms): 50 to 490 s each on 16 vCPUs (AMD EPYC).", "r²SCAN+rVV10 single point of a slab in our DFT code, 7 runs (54 to 134 atoms): 46 to 488 s each on 16 vCPUs (AMD EPYC)."]}